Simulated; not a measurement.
{"formula": "RbLu(SeO3)2", "space_group": "P6_3mc", "property": "refractive index and optical absorption", "method": {"name": "r²SCAN by independent particles, moved to HSE06's gap, without excitons, local fields, phonons or spin–orbit coupling", "program": "dft", "known_error": "In our tests on 54 crystals with direct gaps over 1.2 eV, it missed the refractive index measured below the gap by 3% on average, while Abbe numbers were about a quarter too high, and absorption near the edge was often only half the measured."}, "notes": ["Local fields, which are strong in a molecule or a molecular ion, would lower the index most along its bonds, and can halve the birefringence.", "r²SCAN puts lutetium's filled 4f level too high, so it may form the valence top here or mix into it, where a real crystal's doesn't.", "The onsets share the error of HSE06's gap. In our tests on 19 crystals other than halides to which it gave over 6 eV, HSE06 missed the measured gap, mostly an edge of absorption, by 0.65 eV on average, and was usually too narrow.", "Coordinates of k are in the reciprocal axes of the conventional cell.", "The remaining notes are on the crystal's structure and ground state.", "The gap in r²SCAN is typically 20 to 30% too narrow, by our tests."], "caution": "Some of these results are doubtful; see the notes after them.", "structure": {"cell": {"a": 5.765, "c": 12.327}, "sites": [["Rb", "2b", "1/3", "2/3", 0], ["Lu", "2b", "1/3", "2/3", 0.3094], ["Se", "2a", 0, 0, 0.3512], ["Se", "2b", "1/3", "2/3", 0.65], ["O", "6c", 0.1523, 0.8477, 0.4142], ["O", "6c", 0.4862, 0.5138, 0.7096]], "relaxed_in": "r²SCAN", "starting_structure": "a guess, made by putting other elements into another crystal's structure, and relaxing or resizing it with learned potentials"}, "values": {"refractive_index_at_long_wavelengths": 1.74, "electronic_permittivity": 3.03, "refractive_index_at_589_nm": 1.77, "refractive_index_at_589_nm_by_polarisation": {"across c": 1.82, "along c": 1.66}, "birefringence_at_long_wavelengths": 0.143, "birefringence_at_589_nm": 0.154, "abbe_number": 43, "onset_of_direct_absorption_at_1_per_μm_eV": 6.35, "onset_above_band_gap_eV": 0.09, "onset_of_direct_absorption_at_10_per_μm_eV": 6.51, "direct_absorption_at_589_nm_per_μm": 0, "efficiency_of_an_ideal_solar_cell_0.5_μm_thick_by_direct_absorption_percent": 0.0}, "ground_state": {"method": "r²SCAN", "program": "dft", "energy_above_hull_meV_per_atom": 0, "magnetic_order": "none"}, "notes_on_the_results": {"notes": ["Every transition is moved up by 1.07 eV, which makes the least direct gap 6.35 eV, as in HSE06. The band gap in HSE06 is 6.26 eV, and without phonons nothing is absorbed between the two.", "The transition across r²SCAN's least direct gap, at a point near k = (0.23, 0, 0), is weak: its Kane energy 2|p|²/m is 0.75 eV, as a mean over polarisations (0.96 across c and 0.33 along c). The first transition at that point whose mean Kane energy is 1 eV or more lies 0.34 eV higher.", "Up to 13 eV, the mean ε₂, smoothed by 0.1 eV, has peaks of 5.2 at 7.1 eV, 3.2 at 8.2 eV, 3.6 at 9.3 eV and 3.6 at 12.5 eV.", "Spin–orbit coupling, which is left out, narrows the band gap by 0.07 eV, and may move the onsets by as much."]}, "run_times": {"this_property": ["HSE06 single point with band energies (20 atoms, 32 k-points, bands at 4 k-points): 43 s on 16 vCPUs (Intel Xeon).", "r²SCAN single point with independent-particle optics (20 atoms, 75 k-points, 183 bands, k·p interpolation between the k-points): 1.7 min on 4 vCPUs (Intel Xeon).", "r²SCAN single point with independent-particle optics (20 atoms, 75 k-points, 1 k-point for the optics, 53 empty bands): 47 s on 4 vCPUs (Intel Xeon).", "Together these used 21 vCPU-minutes."]}}